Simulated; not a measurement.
{"material": "amorphous Al₅₉Y₂₉Hf₁₂ oxide", "nominal_atomic_percent": {"Al": 23.05, "Hf": 4.69, "O": 60.94, "Y": 11.33}, "how_its_cells_were_made": "The learned potential PET-MAD-S 1.6 cooled 6 melts of about 100 atoms (starting temperature 3600 to 4100 K) at 78 to 90 K/ps, with its pressure corrected to DFT's, to 45% of their starting temperature, and then to 300 K in a few ps. VASP, in r²SCAN+rVV10 without spin, then relaxed each glass's atoms and volume at 0 K. Springs kept the hot anions from pairing. So fast a quench leaves more disorder than a real glass has, and the composition may really crystallise or unmix.", "cell": "Number 2 of 6. One cell's values scatter about the glass's.", "atoms_in_the_cell": {"Al": 23, "Hf": 5, "O": 61, "Y": 11}, "structure": {"method": "A learned potential's quench, last relaxed in r²SCAN+rVV10 by our DFT code.", "cubic_cell_side_angstrom": 10.766, "positions_angstrom": {"Al": [[9.17, 4.55, 1.58], [10.16, 3.07, 3.79], [9.73, 10.01, 1.78], [4.13, 0.66, 7.94], [8.43, 3.13, 7.83], [2.28, 10.76, 2.76], [7.74, 0.87, 10.26], [0.34, 6.03, 5.48], [2.27, 6.47, 0.35], [9.78, 10.13, 9.63], [0.62, 8.53, 3.91], [9.2, 1.33, 5.38], [0.69, 5.5, 2.79], [7.47, 3.76, 10.56], [8.73, 7.03, 2.71], [6.8, 4.59, 3.03], [5.06, 3.8, 4.76], [4.87, 0.77, 4.92], [3.94, 8.78, 0.95], [6.66, 5.71, 8.56], [3.68, 3.42, 7.11], [4.8, 0.63, 0.28], [3.88, 2.42, 2.34]], "Hf": [[7.81, 9.5, 4.32], [5.88, 6.72, 0.54], [9.74, 8.95, 6.8], [7.02, 1.46, 2.73], [3.58, 6.44, 6.93]], "O": [[8.17, 10.47, 2.56], [3.76, 3.78, 3.44], [0.09, 1.97, 5.03], [1.69, 3.0, 9.92], [5.94, 5.38, 4.49], [3.88, 4.66, 5.82], [9.31, 10.36, 5.25], [6.14, 4.77, 9.97], [4.33, 2.37, 8.35], [7.66, 2.45, 9.4], [8.76, 2.05, 3.76], [9.34, 0.81, 0.26], [7.7, 8.64, 6.47], [2.46, 0.04, 7.73], [4.75, 7.72, 2.06], [3.89, 5.99, 10.67], [10.54, 3.53, 2.09], [1.49, 5.97, 6.75], [2.22, 1.83, 2.44], [0.9, 6.8, 3.99], [3.62, 10.47, 1.3], [4.86, 0.01, 9.4], [5.2, 8.49, 10.49], [0.37, 4.49, 4.36], [9.78, 8.57, 3.1], [0.76, 0.1, 9.91], [4.31, 2.29, 0.67], [10.01, 10.72, 7.81], [5.64, 5.25, 1.91], [7.68, 4.74, 7.54], [7.3, 7.11, 9.41], [4.5, 2.36, 5.68], [7.89, 10.16, 9.33], [2.17, 9.12, 3.42], [0.5, 0.03, 2.19], [4.8, 10.56, 6.52], [6.53, 0.21, 4.5], [2.39, 8.23, 0.35], [6.5, 0.85, 0.74], [10.14, 6.16, 1.78], [10.31, 8.42, 8.69], [9.62, 6.76, 6.03], [4.97, 1.26, 3.06], [6.43, 3.1, 3.85], [0.67, 8.88, 5.69], [5.64, 6.6, 7.42], [1.99, 2.92, 6.9], [7.76, 7.08, 1.24], [2.18, 5.65, 1.93], [0.92, 6.24, 10.01], [3.33, 4.81, 8.24], [3.04, 0.48, 4.51], [7.62, 3.35, 1.53], [10.15, 3.27, 8.16], [3.18, 8.19, 7.79], [3.75, 7.42, 5.2], [8.46, 5.18, 3.19], [7.52, 7.58, 3.92], [8.2, 2.07, 6.52], [8.91, 4.76, 10.61], [9.8, 9.03, 0.34]], "Y": [[2.88, 9.39, 5.81], [3.91, 3.88, 10.08], [2.19, 2.6, 4.79], [1.74, 9.01, 9.19], [4.0, 6.2, 3.36], [0.8, 1.47, 8.09], [0.64, 1.76, 0.72], [7.41, 6.44, 5.81], [1.01, 4.64, 8.5], [6.19, 8.98, 8.55], [9.44, 7.02, 10.37]]}}, "density": {"method": "The volume that VASP's r²SCAN+rVV10 gave after the learned potential's quench.", "known_error": "It was 4% from the measured density (root mean square) in 45 oxide glasses and dense films.", "g_per_cm3": 4.61}, "thermal_conductivity": {"method": "Calculated by the harmonic theory of Allen and Feldman, in r²SCAN+rVV10 without spin, by our plane-wave PAW DFT code. That relaxed the cell's atoms again at its volume, to 0.003 eV/Å, and found its force constants by perturbation theory, at 500 eV and Γ. They were interpolated to 4×4×4 wavevectors, with the long-ranged forces of the Born charges. A mode's diffusivity sums its couplings to the others by the heat flux, and we gave that sum's delta function a Gaussian's standard deviation of 1.3 meV, which is four spacings of the lower half of the modes. The modes have Bose–Einstein statistics, and the structure is frozen at every temperature. Anharmonicity, the long free paths of sound waves, any electrons' heat and a film's interfaces are left out.", "known_error": "It usually reads low, and it failed its check on films. For about 55 bulk oxide glasses at room temperature, it gave a median 0.8 of the measured value, and 0.65 to 1.1 for eight in ten. About a quarter of those were measured as diffusivities, which we multiplied by our own heat capacities. For 19 oxide and nitride films the median was 0.8 too, but that range was 0.5 to 1.6, and it predicted the changes between one laboratory's films no better than assuming none. In–Zn and In–Ga–Zn oxides read 0.45 to 0.75, and no oxide of Hf or Zr could be checked. Other temperatures are nearly unchecked, and the cold values can be much lower still, as Si₃N₄'s was at 100 K.", "at_300_k_w_per_m_k": 0.905, "along_x_y_and_z_at_300_k_w_per_m_k": [0.836, 0.939, 0.94], "by_temperature_w_per_m_k": {"100 K": 0.401, "150 K": 0.587, "200 K": 0.727, "250 K": 0.829, "300 K": 0.905, "400 K": 1.0, "500 K": 1.06, "600 K": 1.09}}, "dielectric_response": {"method": "Perturbation theory in r²SCAN+rVV10 by our DFT code, on a shifted 2×2×2 mesh, with the ions' part from the harmonic modes at Γ. One soft mode can dominate that part in a cell.", "known_error": "These weren't themselves checked against measurements. In 356 oxide cells both constants were a median 2% above those of a method in VASP, whose static constant erred by about 25% against measured oxides. That one was 1.6 to 1.8 times too high for five of nine films with much La or Zr, and only 0.4 to 0.6 of the four highest measured constants, those of Nb₂O₅, SrTa₂O₆, LaLuO₃ and a bismuth borate.", "electronic_dielectric_constant": 3.27, "static_dielectric_constant": 14.4, "mean_born_charges_e": {"Al": 2.73, "Hf": 4.55, "O": -2.07, "Y": 3.69}}, "run_times": ["r²SCAN+rVV10 relaxation, perturbation theory with a field and Allen–Feldman sums in our DFT code (100 atoms): 414 s on 16 vCPUs (AMD EPYC)."]}